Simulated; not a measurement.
{"formula": "Ta3GaB2", "space_group": "P6_3/mmc", "property": "relaxed structure and formation energy", "method": {"name": "r²SCAN", "program": "dft", "known_error": "On alloys and other crystals with few anions or none in our tests, it missed measured formation enthalpies by 0.05 eV per atom and volumes by 1.5% on average. Its competing phases and elements may have used any of our builds. Put on one zero, their energies agreed within 0.13 meV per atom in nine of ten, but about one magnetic run in fifty ended in another state."}, "notes": ["A learned potential took the relaxation's first steps, and DFT finished it. No distortion of lower symmetry was looked for, except any that an order of spins or orbitals brings, so the crystal may be unstable against one.", "The values with spin–orbit coupling rest on a further run, with no atom moved. All the others leave it out.", "The hull is built from a list of measured and predicted phases of these elements, in the same method. Most of those were relaxed by a learned potential and then loosely by DFT, which in a few left the potential's cell as it was.", "In our tests the cohesive energies of 22 transition metals missed by 0.4 eV per atom on average, and a compound carries its elements' errors in proportion.", "The states at the Fermi level are averaged over about 0.1 eV.", "A label such as Ta1 counts that element's sites, in the structure's order.", "Our list of phases has no other structure of this formula, so none was compared."], "structure": {"cell": {"a": 3.238, "c": 18.461}, "sites": [["Ta", "2a", 0, 0, 0], ["Ta", "4f", "1/3", "2/3", 0.1372], ["Ga", "2b", 0, 0, 0.25], ["B", "4f", "1/3", "2/3", 0.573]], "relaxed_in": "r²SCAN", "before_relaxation": {"source": "a calculated one from the Open Quantum Materials Database", "space_group": "P6_3/mmc", "cell": {"a": 3.249, "c": 18.611}, "sites": [["Ta", "2a", 0, 0, 0], ["Ta", "4f", "1/3", "2/3", 0.1365], ["Ga", "2b", 0, 0, 0.25], ["B", "4f", "1/3", "2/3", 0.5726]]}}, "values": {"formation_energy_eV_per_atom": -0.602, "energy_above_hull_meV_per_atom": 104, "cohesive_energy_eV_per_atom": 7.12, "band_gap_eV": 0.0, "states_at_fermi_level_per_eV_per_atom": 0.26, "unenhanced_sommerfeld_coefficient_mJ_per_K2_per_mol_of_atoms": 0.61, "density_g_per_cm3": 12.57, "volume_Å3_per_atom": 13.97, "magnetic_order": "none", "formation_energy_with_spin_orbit_eV_per_atom": -0.608, "band_gap_with_spin_orbit_eV": 0.0, "states_at_fermi_level_with_spin_orbit_per_eV_per_atom": 0.28, "dimensions_of_bonding": 3, "is_polar": false, "nearest_neighbours_Å": {"Ta–B": 2.21, "Ta–Ga": 2.8}, "neighbours": {"Ta1": "6 B at 2.30 Å and 12 Ta (6 at 3.15 and 6 at 3.24 Å) [TaB₆ octahedron]", "Ta2": "3 B at 2.21 Å, 3 Ga at 2.80 Å and 9 Ta (3 at 3.15 and 6 at 3.24 Å)", "Ga": "6 Ta at 2.80 Å and 6 Ga at 3.24 Å", "B": "6 Ta (3 at 2.21 and 3 at 2.30 Å) [BTa₆ octahedron]"}, "lowest_mixture_of_other_formulas": [{"formula": "TaB", "space_group": "Cmcm", "share_of_atoms": 0.595, "formation_energy_eV_per_atom": -0.884, "structure_is_from": "the Materials Project"}, {"formula": "Ta5Ga3B", "space_group": "P6_3/mcm", "share_of_atoms": 0.324, "formation_energy_eV_per_atom": -0.499, "structure_is_from": "the Materials Project"}, {"formula": "Ta5Ga13", "space_group": "Cmmm", "share_of_atoms": 0.081, "formation_energy_eV_per_atom": -0.232, "structure_is_by_analogy": true}], "energy_above_that_mixture_meV_per_atom": 104}, "notes_on_the_results": {"notes": ["The formation energy is relative to bcc Ta, α-Ga and α-rhombohedral B.", "No lower state came from starting with parallel spins.", "Its electrons could fill whole bands, but these overlap the next by at least 0.83 eV."]}, "run_times": {"relaxation_and_ground_state": ["The learned potential PET-MAD, first guess at the structure, which DFT may not use (12 atoms): 9 s on 4 vCPUs (Intel Xeon).", "r²SCAN single point, 5 runs (12 atoms): from 11 s (242 k-points, light settings) to 24 s (242 k-points, spin-polarised, light settings) on 4 vCPUs (Intel Xeon), summing to 85 s.", "r²SCAN relaxation (12 atoms, 288 k-points, 5 steps): 8 s on 16 vCPUs (Intel Xeon).", "r²SCAN single point with band energies (12 atoms, 432 k-points, bands at 138 k-points): 16 s on 16 vCPUs (Intel Xeon).", "r²SCAN single point with density of states (12 atoms, 162 k-points, 1,296-point k-mesh for the density of states): 21 s on 4 vCPUs (Intel Xeon).", "r²SCAN+SOC single point with density of states (12 atoms, 162 k-points, 1,296-point k-mesh for the density of states): 11 s on 16 vCPUs (AMD EPYC).", "Together these used 17 vCPU-minutes."]}}